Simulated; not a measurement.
{"formula": "La2AlGe6", "space_group": "C2/m", "property": "electric field gradients and quadrupole couplings", "method": {"name": "r²SCAN", "program": "dft", "known_error": "In our tests on 74 crystals, 83 quadrupole couplings of various elements lay typically 10% from the measured ones, and within 25% four times in five, though small ones can be far off."}, "notes": ["The gradients are for atoms at rest. Vzz is the tensor's principal value of largest size. A coupling is the size of eQVzz/h, for the isotope's tabulated quadrupole moment Q (Stone, IAEA, INDC(NDS)-0833, 2021). A site's number counts its element's sites in the structure's order."], "caution": "Some of these results are doubtful; see the notes after them.", "values": {"sites": {"La": {"Vzz_1e21_V_per_m2": -3.46, "asymmetry": 1.0, "isotope": "139La", "quadrupole_coupling_size_MHz": 17.2, "highest_NQR_line_MHz": 3.3}, "Al": {"Vzz_1e21_V_per_m2": -1.43, "asymmetry": 0.9, "Vzz_axis": "along a", "isotope": "27Al", "quadrupole_coupling_size_MHz": 5.07, "highest_NQR_line_MHz": 1.36}, "Ge1": {"Vzz_1e21_V_per_m2": -3.97, "asymmetry": 0.95, "isotope": "73Ge", "quadrupole_coupling_size_MHz": 18.8, "highest_NQR_line_MHz": 2.9}, "Ge2": {"Vzz_1e21_V_per_m2": -11.4, "asymmetry": 0.73, "isotope": "73Ge", "quadrupole_coupling_size_MHz": 54.2, "highest_NQR_line_MHz": 8.63}, "Ge3": {"Vzz_1e21_V_per_m2": -12.7, "asymmetry": 0.54, "isotope": "73Ge", "quadrupole_coupling_size_MHz": 60.1, "highest_NQR_line_MHz": 9.77}, "Ge4": {"Vzz_1e21_V_per_m2": 3.8, "asymmetry": 0.85, "isotope": "73Ge", "quadrupole_coupling_size_MHz": 18.0, "highest_NQR_line_MHz": 2.82}, "Ge5": {"Vzz_1e21_V_per_m2": -5.16, "asymmetry": 0.21, "isotope": "73Ge", "quadrupole_coupling_size_MHz": 24.4, "highest_NQR_line_MHz": 4.06}}}, "structure": {"cell": {"a": 8.398, "b": 8.853, "c": 10.873, "beta": 101.34}, "sites": [["La", "8j", 0.085, 0.2481, 0.3349], ["Al", "4i", 0.2004, 0, 0.8066], ["Ge", "4i", 0.0698, 0, 0.1115], ["Ge", "4i", 0.146, 0, 0.5647], ["Ge", "4i", 0.3614, 0, 0.4225], ["Ge", "4i", 0.488, 0, 0.1121], ["Ge", "8j", 0.2207, 0.2884, 0.8881]], "relaxed_in": "r²SCAN", "starting_structure": "a calculated one from the Alexandria database"}, "ground_state": {"method": "r²SCAN", "program": "dft", "energy_above_hull_meV_per_atom": 5, "magnetic_order": "none"}, "notes_on_the_results": {"notes": ["By Löwdin's projections, Al's p orbital along the axis of Vzz holds 0.71 electrons, and the two across it 0.63 each on average. These counts move charge from anions to cations, so they compare only between sites with like neighbours, and to about 0.03 electron. In our tests an imbalance of under 0.2 electron followed the gradient poorly.", "At La, Ge1, Ge2, Ge3, Ge4 and Ge5, a coarser mesh of k-points may change the gradient by up to a quarter, or by 0.04 × 10²¹ V/m² where it is small.", "Where the asymmetry is near 1, Vzz's sign and axis say little."]}, "run_times": {"this_property": ["r²SCAN single point with electric field gradients, 2 runs (18 atoms): 24 s (240 k-points) and 39 s (540 k-points) on 16 vCPUs (AMD EPYC).", "r²SCAN single point (18 atoms, 240 k-points): 30 s on 16 vCPUs (AMD EPYC).", "Together these used 25 vCPU-minutes."]}}